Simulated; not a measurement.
{"formula": "AgC5O3NH4S", "space_group": "C2", "property": "Raman spectrum", "method": {"name": "harmonic modes at Γ, from force constants by displacements in r²SCAN+rVV10, and Born charges and Raman tensors by perturbation theory in r²SCAN, with Placzek's formula for a powder's areas at 532 nm and 300 K, off resonance", "program": "The DFT code, with our own scripts for the modes, their symmetries and their areas", "known_error": "In our tests on 40 insulators, half of 110 measured Raman lines were met within 1.4%, and nine in ten within 7%; the line of largest area was the one that is measured strongest in 8 of 10 crystals (whose spectra we took from memory), and no efficiency was set against a measured one."}, "notes": ["Strongest means of largest area. Widths aren't calculated, and a narrow line may stand taller.", "Only a few kinds of bond are examined in naming a mode's motion, so it may also stretch others.", "Polar modes are given at their transverse frequencies, with only the Raman area that is scattered within about 15 cm⁻¹ of those. Their longitudinal and oblique waves scatter at other frequencies, and are left out of the lines, the total and the shares.", "Stability away from Γ wasn't calculated.", "The remaining notes are on the crystal's structure and ground state.", "r²SCAN+rVV10 puts Cu's and Ag's filled d levels too high, so such a compound's gap is typically 0.6 to 1.1 eV too narrow, and can close."], "caution": "Some of these results are doubtful; see the notes after them.", "values": {"lines_allowed_by_symmetry": 87, "strongest_line_cm-1": 1136, "strongest_line_percent_of_area": 12, "strongest_line_efficiency_1e-9_per_cm_per_sr": 150, "total_efficiency_1e-9_per_cm_per_sr": 1300, "lines": [{"frequency_cm-1": 29, "symmetry": "B", "area_percent_of_strongest": null, "kinetic_energy_and_motion": "Ag 74%"}, {"frequency_cm-1": 33, "symmetry": "A", "area_percent_of_strongest": null, "kinetic_energy_and_motion": "Ag 55%, O 28%"}, {"frequency_cm-1": 41, "symmetry": "B", "area_percent_of_strongest": null, "kinetic_energy_and_motion": "O 49%, Ag 24%, S 19%"}, {"frequency_cm-1": 52, "symmetry": "B", "area_percent_of_strongest": 22, "kinetic_energy_and_motion": "Ag 53%, O 24%"}, {"frequency_cm-1": 74, "symmetry": "B", "area_percent_of_strongest": 11, "kinetic_energy_and_motion": "O 42%, Ag 39%"}, {"frequency_cm-1": 75, "symmetry": "A", "area_percent_of_strongest": 29, "kinetic_energy_and_motion": "Ag 40%, O 38%"}, {"frequency_cm-1": 79, "symmetry": "A", "area_percent_of_strongest": 15, "kinetic_energy_and_motion": "O 67%"}, {"frequency_cm-1": 89, "symmetry": "B", "area_percent_of_strongest": 7, "kinetic_energy_and_motion": "C 39%, O 39%; turns C₅H₄O₃NS groups"}, {"frequency_cm-1": 103, "symmetry": "A", "area_percent_of_strongest": 21, "kinetic_energy_and_motion": "C 41%, O 29%; shifts C₅H₄O₃NS groups"}, {"frequency_cm-1": 121, "symmetry": "A", "area_percent_of_strongest": 14, "kinetic_energy_and_motion": "Ag 32%, C 24%, O 24%"}, {"frequency_cm-1": 126, "symmetry": "B", "area_percent_of_strongest": 7, "kinetic_energy_and_motion": "C 40%, O 27%"}, {"frequency_cm-1": 132, "symmetry": "B", "area_percent_of_strongest": 3, "kinetic_energy_and_motion": "O 37%, Ag 32%"}, {"frequency_cm-1": 154, "symmetry": "A", "area_percent_of_strongest": 11, "kinetic_energy_and_motion": "O 39%, C 35%"}, {"frequency_cm-1": 160, "symmetry": "A", "area_percent_of_strongest": 25, "kinetic_energy_and_motion": "C 37%, N 28%, O 25%"}, {"frequency_cm-1": 174, "symmetry": "A", "area_percent_of_strongest": 12, "kinetic_energy_and_motion": "O 46%, C 36%; bends C₅H₄O₃NS groups"}, {"frequency_cm-1": 176, "symmetry": "B", "area_percent_of_strongest": 33, "kinetic_energy_and_motion": "C 65%; bends C₅H₄O₃NS groups"}, {"frequency_cm-1": 179, "symmetry": "A", "area_percent_of_strongest": 80, "kinetic_energy_and_motion": "C 75%, H 15%; turns C₅H₄O₃NS groups"}, {"frequency_cm-1": 199, "symmetry": "B", "area_percent_of_strongest": 9, "kinetic_energy_and_motion": "C 38%, O 26%, N 17%; bends C₅H₄O₃NS groups"}, {"frequency_cm-1": 204, "symmetry": "B", "area_percent_of_strongest": "<1", "kinetic_energy_and_motion": "Ag 45%, O 27%"}, {"frequency_cm-1": 227, "symmetry": "B", "area_percent_of_strongest": "<1", "kinetic_energy_and_motion": "O 37%, C 37%; bends C₅H₄O₃NS groups"}, {"frequency_cm-1": 240, "symmetry": "A", "area_percent_of_strongest": 3, "kinetic_energy_and_motion": "C 42%, O 31%; bends C₅H₄O₃NS groups"}, {"frequency_cm-1": 307, "symmetry": "A", "area_percent_of_strongest": 3, "kinetic_energy_and_motion": "O 38%, C 34%, N 16%; bends C₅H₄O₃NS groups"}, {"frequency_cm-1": 314, "symmetry": "B", "area_percent_of_strongest": 2, "kinetic_energy_and_motion": "O 41%, C 30%, N 19%; bends C₅H₄O₃NS groups"}, {"frequency_cm-1": 347, "symmetry": "A", "area_percent_of_strongest": 33, "kinetic_energy_and_motion": "O 39%, C 36%; bends C₅H₄O₃NS groups"}, {"frequency_cm-1": 363, "symmetry": "B", "area_percent_of_strongest": "<1", "kinetic_energy_and_motion": "C 42%, O 29%; bends C₅H₄O₃NS groups"}, {"frequency_cm-1": 372, "symmetry": "B", "area_percent_of_strongest": 6, "kinetic_energy_and_motion": "O 60%, C 30%; bends C₅H₄O₃NS groups"}, {"frequency_cm-1": 382, "symmetry": "A", "area_percent_of_strongest": 1, "kinetic_energy_and_motion": "O 65%, C 26%; bends C₅H₄O₃NS groups"}, {"frequency_cm-1": 426, "symmetry": "A", "area_percent_of_strongest": "<1", "kinetic_energy_and_motion": "C 72%, H 28%; bends C₅H₄O₃NS groups"}, {"frequency_cm-1": 427, "symmetry": "B", "area_percent_of_strongest": "<1", "kinetic_energy_and_motion": "C 72%, H 28%; bends C₅H₄O₃NS groups"}, {"frequency_cm-1": 486, "symmetry": "A", "area_percent_of_strongest": 4, "kinetic_energy_and_motion": "O 56%, C 24%; bends C₅H₄O₃NS groups"}, {"frequency_cm-1": 491, "symmetry": "B", "area_percent_of_strongest": 3, "kinetic_energy_and_motion": "O 59%, C 20%; bends C₅H₄O₃NS groups"}, {"frequency_cm-1": 540, "symmetry": "B", "area_percent_of_strongest": 1, "kinetic_energy_and_motion": "O 67%, S 24%; bends C₅H₄O₃NS groups"}, {"frequency_cm-1": 542, "symmetry": "A", "area_percent_of_strongest": 3, "kinetic_energy_and_motion": "O 68%, S 24%; bends C₅H₄O₃NS groups"}, {"frequency_cm-1": 566, "symmetry": "B", "area_percent_of_strongest": 2, "kinetic_energy_and_motion": "C 37%, O 27%; bends C₅H₄O₃NS groups"}, {"frequency_cm-1": 571, "symmetry": "A", "area_percent_of_strongest": 3, "kinetic_energy_and_motion": "C 34%, O 33%; bends C₅H₄O₃NS groups"}, {"frequency_cm-1": 603, "symmetry": "B", "area_percent_of_strongest": 1, "kinetic_energy_and_motion": "S 40%, O 36%, C 16%; bends C₅H₄O₃NS groups"}, {"frequency_cm-1": 609, "symmetry": "A", "area_percent_of_strongest": 5, "kinetic_energy_and_motion": "O 38%, S 36%, C 18%; bends C₅H₄O₃NS groups"}, {"frequency_cm-1": 669, "symmetry": "A", "area_percent_of_strongest": 2, "kinetic_energy_and_motion": "C 89%; bends C₅H₄O₃NS groups"}, {"frequency_cm-1": 670, "symmetry": "B", "area_percent_of_strongest": 5, "kinetic_energy_and_motion": "C 89%; bends C₅H₄O₃NS groups"}, {"frequency_cm-1": 745, "symmetry": "B", "area_percent_of_strongest": 1, "kinetic_energy_and_motion": "C 57%, N 16%"}, {"frequency_cm-1": 745, "symmetry": "A", "area_percent_of_strongest": 14, "kinetic_energy_and_motion": "C 53%, S 16%"}, {"frequency_cm-1": 752, "symmetry": "A", "area_percent_of_strongest": "<1", "kinetic_energy_and_motion": "C 64%, N 19%, H 16%; bends C₅H₄O₃NS groups"}, {"frequency_cm-1": 752, "symmetry": "B", "area_percent_of_strongest": "<1", "kinetic_energy_and_motion": "C 64%, N 18%; bends C₅H₄O₃NS groups"}, {"frequency_cm-1": 849, "symmetry": "A", "area_percent_of_strongest": 1, "kinetic_energy_and_motion": "H 72%, C 26%; bends C₅H₄O₃NS groups"}, {"frequency_cm-1": 853, "symmetry": "B", "area_percent_of_strongest": "<1", "kinetic_energy_and_motion": "H 73%, C 24%; bends C₅H₄O₃NS groups"}, {"frequency_cm-1": 925, "symmetry": "A", "area_percent_of_strongest": 1, "kinetic_energy_and_motion": "H 83%, C 17%; bends C₅H₄O₃NS groups"}, {"frequency_cm-1": 933, "symmetry": "B", "area_percent_of_strongest": "<1", "kinetic_energy_and_motion": "H 83%, C 17%; bends C₅H₄O₃NS groups"}, {"frequency_cm-1": 995, "symmetry": "B", "area_percent_of_strongest": "<1", "kinetic_energy_and_motion": "H 76%, C 23%; bends C₅H₄O₃NS groups"}, {"frequency_cm-1": 998, "symmetry": "A", "area_percent_of_strongest": 3, "kinetic_energy_and_motion": "H 75%, C 23%; bends C₅H₄O₃NS groups"}, {"frequency_cm-1": 1020, "symmetry": "B", "area_percent_of_strongest": 10, "kinetic_energy_and_motion": "O 69%; stretches S–O symmetrically"}, {"frequency_cm-1": 1024, "symmetry": "A", "area_percent_of_strongest": 78, "kinetic_energy_and_motion": "O 66%; stretches S–O symmetrically"}, {"frequency_cm-1": 1031, "symmetry": "B", "area_percent_of_strongest": "<1", "kinetic_energy_and_motion": "H 71%, C 28%; bends C₅H₄O₃NS groups"}, {"frequency_cm-1": 1032, "symmetry": "A", "area_percent_of_strongest": 33, "kinetic_energy_and_motion": "H 60%, C 31%; bends C₅H₄O₃NS groups"}, {"frequency_cm-1": 1038, "symmetry": "A", "area_percent_of_strongest": 33, "kinetic_energy_and_motion": "C 44%, N 33%"}, {"frequency_cm-1": 1044, "symmetry": "B", "area_percent_of_strongest": 2, "kinetic_energy_and_motion": "C 47%, N 37%"}, {"frequency_cm-1": 1083, "symmetry": "B", "area_percent_of_strongest": "<1", "kinetic_energy_and_motion": "C 50%, H 45%; bends C₅H₄O₃NS groups"}, {"frequency_cm-1": 1083, "symmetry": "A", "area_percent_of_strongest": 14, "kinetic_energy_and_motion": "C 50%, H 46%; bends C₅H₄O₃NS groups"}, {"frequency_cm-1": 1098, "symmetry": "B", "area_percent_of_strongest": "<1", "kinetic_energy_and_motion": "H 65%, C 26%; bends C₅H₄O₃NS groups"}, {"frequency_cm-1": 1100, "symmetry": "A", "area_percent_of_strongest": "<1", "kinetic_energy_and_motion": "H 66%, C 27%; bends C₅H₄O₃NS groups"}, {"frequency_cm-1": 1136, "symmetry": "B", "area_percent_of_strongest": 6, "kinetic_energy_and_motion": "C 68%, H 20%"}, {"frequency_cm-1": 1136, "symmetry": "A", "area_percent_of_strongest": 100, "kinetic_energy_and_motion": "C 69%, H 19%"}, {"frequency_cm-1": 1168, "symmetry": "B", "area_percent_of_strongest": 10, "kinetic_energy_and_motion": "O 53%, S 43%; stretches S–O antisymmetrically"}, {"frequency_cm-1": 1179, "symmetry": "A", "area_percent_of_strongest": 1, "kinetic_energy_and_motion": "O 54%, S 43%; stretches S–O antisymmetrically"}, {"frequency_cm-1": 1207, "symmetry": "B", "area_percent_of_strongest": 2, "kinetic_energy_and_motion": "O 52%, S 40%; stretches S–O antisymmetrically"}, {"frequency_cm-1": 1214, "symmetry": "A", "area_percent_of_strongest": 7, "kinetic_energy_and_motion": "O 42%, S 31%, H 21%; stretches S–O antisymmetrically"}, {"frequency_cm-1": 1234, "symmetry": "B", "area_percent_of_strongest": 2, "kinetic_energy_and_motion": "H 70%, C 22%; bends C₅H₄O₃NS groups"}, {"frequency_cm-1": 1244, "symmetry": "A", "area_percent_of_strongest": 13, "kinetic_energy_and_motion": "H 53%, C 17%, O 16%"}, {"frequency_cm-1": 1309, "symmetry": "A", "area_percent_of_strongest": 2, "kinetic_energy_and_motion": "C 68%, N 22%"}, {"frequency_cm-1": 1311, "symmetry": "B", "area_percent_of_strongest": "<1", "kinetic_energy_and_motion": "C 69%, N 24%; stretches C–N antisymmetrically"}, {"frequency_cm-1": 1336, "symmetry": "B", "area_percent_of_strongest": 3, "kinetic_energy_and_motion": "H 64%, C 29%; bends C₅H₄O₃NS groups"}, {"frequency_cm-1": 1337, "symmetry": "A", "area_percent_of_strongest": "<1", "kinetic_energy_and_motion": "H 61%, C 30%; bends C₅H₄O₃NS groups"}, {"frequency_cm-1": 1437, "symmetry": "A", "area_percent_of_strongest": "<1", "kinetic_energy_and_motion": "H 46%, C 43%"}, {"frequency_cm-1": 1438, "symmetry": "B", "area_percent_of_strongest": "<1", "kinetic_energy_and_motion": "H 46%, C 43%"}, {"frequency_cm-1": 1501, "symmetry": "A", "area_percent_of_strongest": "<1", "kinetic_energy_and_motion": "C 50%, H 45%"}, {"frequency_cm-1": 1504, "symmetry": "B", "area_percent_of_strongest": "<1", "kinetic_energy_and_motion": "C 50%, H 45%"}, {"frequency_cm-1": 1583, "symmetry": "A", "area_percent_of_strongest": 1, "kinetic_energy_and_motion": "C 82%; stretches C–C"}, {"frequency_cm-1": 1583, "symmetry": "B", "area_percent_of_strongest": 1, "kinetic_energy_and_motion": "C 82%; stretches C–C"}, {"frequency_cm-1": 1619, "symmetry": "A", "area_percent_of_strongest": 55, "kinetic_energy_and_motion": "C 83%; stretches C–C"}, {"frequency_cm-1": 1621, "symmetry": "B", "area_percent_of_strongest": 1, "kinetic_energy_and_motion": "C 83%; stretches C–C"}, {"frequency_cm-1": 3176, "symmetry": "B", "area_percent_of_strongest": 4, "kinetic_energy_and_motion": "H 92%; stretches C–H"}, {"frequency_cm-1": 3177, "symmetry": "A", "area_percent_of_strongest": 6, "kinetic_energy_and_motion": "H 92%; stretches C–H"}, {"frequency_cm-1": 3191, "symmetry": "A", "area_percent_of_strongest": 2, "kinetic_energy_and_motion": "H 92%; stretches C–H"}, {"frequency_cm-1": 3192, "symmetry": "B", "area_percent_of_strongest": 3, "kinetic_energy_and_motion": "H 92%; stretches C–H"}, {"frequency_cm-1": 3198, "symmetry": "A", "area_percent_of_strongest": 19, "kinetic_energy_and_motion": "H 91%; stretches C–H"}, {"frequency_cm-1": 3199, "symmetry": "B", "area_percent_of_strongest": 4, "kinetic_energy_and_motion": "H 91%; stretches C–H"}, {"frequency_cm-1": 3213, "symmetry": "A", "area_percent_of_strongest": 20, "kinetic_energy_and_motion": "H 92%; stretches C–H"}, {"frequency_cm-1": 3214, "symmetry": "B", "area_percent_of_strongest": 4, "kinetic_energy_and_motion": "H 92%; stretches C–H"}], "optical_modes_by_where_symmetry_allows_them": {"Raman and infrared": "43A + 44B"}, "mean_electronic_permittivity": 3.2}, "structure": {"cell": {"a": 14.829, "b": 5.332, "c": 7.956, "beta": 95.23}, "sites": [["Ag", "2a", 0, 0, 0], ["Ag", "2b", 0, 0.1071, 0.5], ["C", "4c", 0.1434, 0.2584, 0.2575], ["C", "4c", 0.165, 0.8707, 0.3848], ["C", "4c", 0.2174, 0.5429, 0.7646], ["C", "4c", 0.2278, 0.2491, 0.1952], ["C", "4c", 0.2498, 0.3485, 0.6707], ["O", "4c", 0.0474, 0.6415, 0.6889], ["O", "4c", 0.0889, 0.2583, 0.8448], ["O", "4c", 0.1078, 0.6678, 0.9853], ["N", "4c", 0.1132, 0.075, 0.3532], ["H", "4c", 0.0988, 0.4172, 0.2314], ["H", "4c", 0.1358, 0.7252, 0.4582], ["H", "4c", 0.2092, 0.1828, 0.6425], ["H", "4c", 0.2499, 0.9005, 0.8817], ["S", "4c", 0.105, 0.528, 0.8264]], "relaxed_in": "r²SCAN+rVV10", "starting_structure": "a measured one from the Crystallography Open Database"}, "ground_state": {"method": "r²SCAN+rVV10", "program": "dft", "energy_above_hull_meV_per_atom": 286, "magnetic_order": "none"}, "notes_on_the_results": {"notes": ["Its lines under 50 cm⁻¹ aren't counted among the strongest, in the shares or in the efficiencies. They lie close to the laser's own line, and their areas go nearly as the inverse square of an unsure frequency. As calculated, and in percent of the strongest line above 50 cm⁻¹, those areas are 25 at 29, 20 at 33 and 32 at 41 cm⁻¹.", "The line at 179 cm⁻¹ is 80% as strong as the strongest, so the calculation's error could make them change places.", "In the vibration at 1136 cm⁻¹, with the largest move of an atom taken as 0.1 Å, the first-order changes of length include +0.02 to +0.05 Å for C–C (1.38 to 1.39 Å long), +0.01 to +0.02 Å for S–O (1.46 to 1.47 Å long) and −0.09 Å for C–S (1.78 Å long).", "For the three strongest lines above 50 cm⁻¹, the sites with at least 15% of the kinetic energy are: C3 (49%) in the A line at 1136 cm⁻¹; C5 (28%) and C2 (25%) in the A line at 179 cm⁻¹; O2 (26%), O3 (22%) and O1 (17%) in the A line at 1024 cm⁻¹. An element's sites are numbered in the structure's order.", "With a least direct gap of only 2.56 eV in r²SCAN+rVV10, the Raman strengths are rough, and in our test a gap of 1.2 eV gave ZnO the wrong strongest line. They grow fast as a gap narrows, so any error in the gap shows in them, and a laser of 2.33 eV that is near the real gap, or above it, gives other strengths, by resonance.", "The polar mode at 33 cm⁻¹ is so soft that a small error in the forces would move it far."]}, "run_times": {"this_property": ["r²SCAN+rVV10 finite-difference Γ-point phonons with their ground state (30 atoms, 50 k-points): 21 min on 16 vCPUs (Intel Xeon).", "r²SCAN DFPT permittivity and Born charges with their ground state (30 atoms, 50 k-points, further k-points of its own for the field's response): 12 s on 16 vCPUs (AMD EPYC).", "r²SCAN DFPT Raman tensors and χ⁽²⁾ with their ground state (30 atoms, 75 k-points, further k-points of its own for the field's response): 1.9 min on 16 vCPUs (Intel Xeon).", "Together these used 6.2 vCPU-hours."]}}